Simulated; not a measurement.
{"series": "Be in conducting nitrides, on a non-metal's site", "what_changes": "the host", "about": "These values are gathered from the members' own records, and the series may have further members that aren't given here. A pair of members is compared in the methods that have both. The methods disagree on it if two put it in opposite orders, each by more than any stated margin, and it's otherwise too close to tell if one is within that margin. Signs are counted likewise. A percentage is null where the mean size is within the margin. Agreement between methods doesn't show that they're right.", "quantities": [{"quantity": "the solution energy from the guest's element, with the replaced atom going to its own pure element, in eV", "methods_and_checks": ["Calculated in the DFT code at 0 K, at r²SCAN's structures, which began from a learned potential's search. The other methods are single points. These solution energies haven't been checked against measurements."], "members": [{"member": "TiN (N site)", "r²SCAN": 5.21, "PBEsol": 5.13, "RPBE": 4.25, "optB86b-vdW": 5.09}, {"member": "Ti₂AlN (N site)", "r²SCAN": 5.79, "PBEsol": 5.82, "RPBE": 4.83, "optB86b-vdW": 5.71}, {"member": "ordered TiAlN₂ (N site)", "r²SCAN": 7.13, "PBEsol": 6.89, "RPBE": 5.96, "optB86b-vdW": 6.86}, {"member": "ordered Ti₂CN (C site)", "r²SCAN": 3.44, "PBEsol": 3.02, "RPBE": 3.0, "optB86b-vdW": 3.1}, {"member": "ordered Ti₂CN (N site)", "r²SCAN": 5.34, "PBEsol": 5.12, "RPBE": 4.33, "optB86b-vdW": 5.13}, {"member": "V₂N (N site)", "r²SCAN": 4.7, "PBEsol": 5.0, "RPBE": 3.96, "optB86b-vdW": 4.83}, {"member": "hexagonal VN (N site)", "r²SCAN": 6.87, "PBEsol": 6.69, "RPBE": 5.69, "optB86b-vdW": 6.56}, {"member": "ZrN (N site)", "r²SCAN": 4.81, "PBEsol": 5.07, "RPBE": 4.07, "optB86b-vdW": 4.96}, {"member": "Nb₂N (N site)", "r²SCAN": 4.0, "PBEsol": 4.29, "RPBE": 3.33, "optB86b-vdW": 4.17}, {"member": "Nb₄N₃ (N site)", "r²SCAN": 4.03, "PBEsol": 4.17, "RPBE": 3.24, "optB86b-vdW": 4.09}, {"member": "hexagonal NbN (N site)", "r²SCAN": 6.22, "PBEsol": 5.94, "RPBE": 5.12, "optB86b-vdW": 5.92}, {"member": "orthorhombic MoN (N site)", "note": "Its own record lists a doubt.", "r²SCAN": 3.28, "PBEsol": 2.93, "RPBE": 2.21, "optB86b-vdW": 2.95}, {"member": "tetragonal Mo₂N (N site)", "note": "Its own record lists a doubt.", "r²SCAN": 2.27, "PBEsol": 2.5, "RPBE": 1.57, "optB86b-vdW": 2.4}, {"member": "HfN (N site)", "r²SCAN": 4.38, "PBEsol": 4.76, "RPBE": 3.65, "optB86b-vdW": 4.61}, {"member": "Ta₂N (N site)", "r²SCAN": 3.88, "PBEsol": 4.12, "RPBE": 3.16, "optB86b-vdW": 4.0}, {"member": "Ta₄N₅ (N site)", "r²SCAN": 3.3, "PBEsol": 3.21, "RPBE": 2.73, "optB86b-vdW": 3.21}, {"member": "Ta₅N₆ (N site)", "note": "Its own record lists a doubt.", "r²SCAN": 3.21, "PBEsol": 3.26, "RPBE": 2.67, "optB86b-vdW": 3.2}, {"member": "ordered Ta₄N₃ (N site)", "note": "Its own record lists a doubt.", "r²SCAN": 3.86, "PBEsol": 3.94, "RPBE": 3.01, "optB86b-vdW": 3.86}, {"member": "ordered TiTaN₂ (N site)", "r²SCAN": 3.71, "PBEsol": 4.34, "RPBE": 3.18, "optB86b-vdW": 4.13}, {"member": "ε-TaN (N site)", "note": "Its own record lists a doubt.", "r²SCAN": 5.27, "PBEsol": 5.24, "RPBE": 4.37, "optB86b-vdW": 5.17}, {"member": "θ-TaN (N site)", "note": "Its own record lists a doubt.", "r²SCAN": 6.62, "PBEsol": 6.41, "RPBE": 5.45, "optB86b-vdW": 6.34}, {"member": "NbO-type WN (N site)", "r²SCAN": 1.96, "PBEsol": 1.99, "RPBE": 1.5, "optB86b-vdW": 2.02}, {"member": "tetragonal W₂N (N site)", "note": "Its own record lists a doubt.", "r²SCAN": 2.28, "PBEsol": 2.35, "RPBE": 1.48, "optB86b-vdW": 2.3}], "agreement": {"margin": 0.05, "all methods": {"on_each_member's_sign": {"agree": 23, "disagree": 0}, "on_each_pair's_order": {"agree": 235, "disagree": 7, "too_close_to_tell": 11}}, "PBEsol against r²SCAN": {"on_each_member's_sign": {"agree": 23, "disagree": 0}, "on_each_pair's_order": {"agree": 237, "disagree": 7, "too_close_to_tell": 9}, "mean_difference": 0.0274, "mean_absolute_difference_as_percent_of_the_mean_size": 4.8, "mean_absolute_difference_in_changes_between_members_as_percent_of_their_mean_size": 17.6}, "RPBE against r²SCAN": {"on_each_member's_sign": {"agree": 23, "disagree": 0}, "on_each_pair's_order": {"agree": 243, "disagree": 2, "too_close_to_tell": 8}, "mean_difference": -0.817, "mean_absolute_difference_as_percent_of_the_mean_size": 18.5, "mean_absolute_difference_in_changes_between_members_as_percent_of_their_mean_size": 15.8}, "optB86b-vdW against r²SCAN": {"on_each_member's_sign": {"agree": 23, "disagree": 0}, "on_each_pair's_order": {"agree": 239, "disagree": 5, "too_close_to_tell": 9}, "mean_difference": -0.0413, "mean_absolute_difference_as_percent_of_the_mean_size": 3.9, "mean_absolute_difference_in_changes_between_members_as_percent_of_their_mean_size": 14.0}}}, {"quantity": "the migration barrier of the guest and a vacancy as a pair, along the easiest direction, in eV", "methods_and_checks": ["Calculated in the DFT code at 0 K, at r²SCAN's structures, which began from a learned potential's search. The other methods are single points. In compounds, activation energies were on average 51% off the measured ones, and 9 of 10 were too high. That misses our mark for the values."], "members": [{"member": "TiN (N site)", "r²SCAN": 2.46, "PBEsol": 2.2, "RPBE": 2.03, "optB86b-vdW": 2.26}, {"member": "ordered TiAlN₂ (N site)", "r²SCAN": 2.4, "PBEsol": 2.1, "RPBE": 1.96, "optB86b-vdW": 2.16}, {"member": "hexagonal VN (N site)", "note": "Its own record lists a doubt.", "r²SCAN": 3.32, "PBEsol": 3.08, "RPBE": 2.92, "optB86b-vdW": 3.07}, {"member": "ZrN (N site)", "r²SCAN": 3.57, "PBEsol": 3.13, "RPBE": 3.22, "optB86b-vdW": 3.26}, {"member": "hexagonal NbN (N site)", "r²SCAN": 3.31, "PBEsol": 3.04, "RPBE": 2.91, "optB86b-vdW": 3.05}, {"member": "HfN (N site)", "r²SCAN": 4.05, "PBEsol": 4.02, "RPBE": 3.83, "optB86b-vdW": 3.96}, {"member": "ordered TiTaN₂ (N site)", "r²SCAN": 2.54, "PBEsol": 2.62, "RPBE": 2.32, "optB86b-vdW": 2.54}, {"member": "θ-TaN (N site)", "note": "Its own record lists a doubt.", "r²SCAN": 3.87, "PBEsol": 3.49, "RPBE": 3.41, "optB86b-vdW": 3.51}], "agreement": {"margin": 0.05, "all methods": {"on_each_member's_sign": {"agree": 8, "disagree": 0}, "on_each_pair's_order": {"agree": 26, "disagree": 0, "too_close_to_tell": 2}}, "PBEsol against r²SCAN": {"on_each_member's_sign": {"agree": 8, "disagree": 0}, "on_each_pair's_order": {"agree": 26, "disagree": 0, "too_close_to_tell": 2}, "mean_difference": -0.23, "mean_absolute_difference_as_percent_of_the_mean_size": 7.8, "mean_absolute_difference_in_changes_between_members_as_percent_of_their_mean_size": 25.7}, "RPBE against r²SCAN": {"on_each_member's_sign": {"agree": 8, "disagree": 0}, "on_each_pair's_order": {"agree": 27, "disagree": 0, "too_close_to_tell": 1}, "mean_difference": -0.365, "mean_absolute_difference_as_percent_of_the_mean_size": 11.4, "mean_absolute_difference_in_changes_between_members_as_percent_of_their_mean_size": 13.9}, "optB86b-vdW against r²SCAN": {"on_each_member's_sign": {"agree": 8, "disagree": 0}, "on_each_pair's_order": {"agree": 27, "disagree": 0, "too_close_to_tell": 1}, "mean_difference": -0.214, "mean_absolute_difference_as_percent_of_the_mean_size": 6.7, "mean_absolute_difference_in_changes_between_members_as_percent_of_their_mean_size": 17.6}}}, {"quantity": "the activation energy at a fixed concentration of vacancies, in eV", "methods_and_checks": ["Calculated in the DFT code at 0 K, at r²SCAN's structures, which began from a learned potential's search. The other methods are single points. In compounds, activation energies were on average 51% off the measured ones, and 9 of 10 were too high. That misses our mark for the values."], "members": [{"member": "TiN (N site)", "r²SCAN": 2.38, "PBEsol": 2.16, "RPBE": 1.98, "optB86b-vdW": 2.2}, {"member": "ordered TiAlN₂ (N site)", "r²SCAN": 1.79, "PBEsol": 1.61, "RPBE": 1.46, "optB86b-vdW": 1.64}, {"member": "hexagonal VN (N site)", "note": "Its own record lists a doubt.", "r²SCAN": 2.01, "PBEsol": 2.01, "RPBE": 1.84, "optB86b-vdW": 2.0}, {"member": "ZrN (N site)", "r²SCAN": 3.38, "PBEsol": 2.92, "RPBE": 3.03, "optB86b-vdW": 3.05}, {"member": "hexagonal NbN (N site)", "r²SCAN": 2.85, "PBEsol": 2.61, "RPBE": 2.49, "optB86b-vdW": 2.63}, {"member": "HfN (N site)", "r²SCAN": 3.87, "PBEsol": 3.77, "RPBE": 3.63, "optB86b-vdW": 3.73}, {"member": "ordered TiTaN₂ (N site)", "r²SCAN": 2.45, "PBEsol": 1.88, "RPBE": 1.93, "optB86b-vdW": 1.99}, {"member": "θ-TaN (N site)", "note": "Its own record lists a doubt.", "r²SCAN": 3.03, "PBEsol": 2.77, "RPBE": 2.67, "optB86b-vdW": 2.77}], "agreement": {"margin": 0.05, "all methods": {"on_each_member's_sign": {"agree": 8, "disagree": 0}, "on_each_pair's_order": {"agree": 26, "disagree": 2}}, "PBEsol against r²SCAN": {"on_each_member's_sign": {"agree": 8, "disagree": 0}, "on_each_pair's_order": {"agree": 26, "disagree": 2}, "mean_difference": -0.254, "mean_absolute_difference_as_percent_of_the_mean_size": 9.3, "mean_absolute_difference_in_changes_between_members_as_percent_of_their_mean_size": 25.5}, "RPBE against r²SCAN": {"on_each_member's_sign": {"agree": 8, "disagree": 0}, "on_each_pair's_order": {"agree": 27, "disagree": 0, "too_close_to_tell": 1}, "mean_difference": -0.341, "mean_absolute_difference_as_percent_of_the_mean_size": 12.5, "mean_absolute_difference_in_changes_between_members_as_percent_of_their_mean_size": 14.1}, "optB86b-vdW against r²SCAN": {"on_each_member's_sign": {"agree": 8, "disagree": 0}, "on_each_pair's_order": {"agree": 26, "disagree": 1, "too_close_to_tell": 1}, "mean_difference": -0.219, "mean_absolute_difference_as_percent_of_the_mean_size": 8.0, "mean_absolute_difference_in_changes_between_members_as_percent_of_their_mean_size": 18.8}}}, {"quantity": "the binding energy of the lowest pair of the guest and a vacancy, positive where they attract, in eV", "methods_and_checks": ["Calculated in the DFT code at 0 K, at r²SCAN's structures, which began from a learned potential's search. The other methods are single points. In compounds, activation energies were on average 51% off the measured ones, and 9 of 10 were too high. That misses our mark for the values."], "members": [{"member": "TiN (N site)", "r²SCAN": 0.08, "PBEsol": 0.04, "RPBE": 0.05, "optB86b-vdW": 0.06}, {"member": "ordered TiAlN₂ (N site)", "r²SCAN": 0.6, "PBEsol": 0.49, "RPBE": 0.5, "optB86b-vdW": 0.52}, {"member": "hexagonal VN (N site)", "note": "Its own record lists a doubt.", "r²SCAN": 1.31, "PBEsol": 1.08, "RPBE": 1.09, "optB86b-vdW": 1.07}, {"member": "ZrN (N site)", "r²SCAN": 0.19, "PBEsol": 0.21, "RPBE": 0.19, "optB86b-vdW": 0.21}, {"member": "hexagonal NbN (N site)", "r²SCAN": 0.46, "PBEsol": 0.42, "RPBE": 0.42, "optB86b-vdW": 0.42}, {"member": "HfN (N site)", "r²SCAN": 0.18, "PBEsol": 0.25, "RPBE": 0.2, "optB86b-vdW": 0.23}, {"member": "ordered TiTaN₂ (N site)", "r²SCAN": 0.09, "PBEsol": 0.74, "RPBE": 0.39, "optB86b-vdW": 0.55}, {"member": "θ-TaN (N site)", "note": "Its own record lists a doubt.", "r²SCAN": 0.83, "PBEsol": 0.72, "RPBE": 0.74, "optB86b-vdW": 0.73}], "agreement": {"margin": 0.05, "all methods": {"on_each_member's_sign": {"agree": 7, "disagree": 0, "too_close_to_tell": 1}, "on_each_pair's_order": {"agree": 21, "disagree": 4, "too_close_to_tell": 3}}, "PBEsol against r²SCAN": {"on_each_member's_sign": {"agree": 7, "disagree": 0, "too_close_to_tell": 1}, "on_each_pair's_order": {"agree": 21, "disagree": 4, "too_close_to_tell": 3}, "mean_difference": 0.0263, "mean_absolute_difference_as_percent_of_the_mean_size": 34.0, "mean_absolute_difference_in_changes_between_members_as_percent_of_their_mean_size": 53.8}, "RPBE against r²SCAN": {"on_each_member's_sign": {"agree": 7, "disagree": 0, "too_close_to_tell": 1}, "on_each_pair's_order": {"agree": 23, "disagree": 2, "too_close_to_tell": 3}, "mean_difference": -0.02, "mean_absolute_difference_as_percent_of_the_mean_size": 21.4, "mean_absolute_difference_in_changes_between_members_as_percent_of_their_mean_size": 32.7}, "optB86b-vdW against r²SCAN": {"on_each_member's_sign": {"agree": 8, "disagree": 0}, "on_each_pair's_order": {"agree": 22, "disagree": 3, "too_close_to_tell": 3}, "mean_difference": 0.00625, "mean_absolute_difference_as_percent_of_the_mean_size": 27.0, "mean_absolute_difference_in_changes_between_members_as_percent_of_their_mean_size": 43.1}}}]}